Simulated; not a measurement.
{"formula": "Ag2PbGeS4", "space_group": "Ama2", "property": "lattice thermal conductivity", "of": {"temperature_K": 600}, "method": {"name": "the phonons' Boltzmann equation by relaxation times, with three-phonon and isotope scattering, and wave-like tunnelling between branches, on forces from r²SCAN", "program": "The DFT code and phono3py 4.13, with our own scripts for the force constants", "known_error": "In our tests near 300 K, some in PBEsol, crystals that were too anharmonic for this method or had imaginary modes came out at 0.3 to 4 times the measured value."}, "notes": ["The crystal is taken as perfectly ordered, and any mixing of its elements on one kind of site, as in a solid solution, would usually lower the conductivity, and greatly if their masses differ widely.", "Wavevectors q are in the reciprocal axes of the conventional cell.", "The vibrations are calculated without spin–orbit coupling, which can shift them with such heavy atoms.", "The remaining notes are on the crystal's structure and ground state.", "r²SCAN puts Cu's and Ag's filled d levels too high, so such a compound's gap is typically 0.6 to 1.1 eV too narrow, and can close.", "With spin–orbit coupling a gap in r²SCAN is usually too narrow, so it needn't be nearer the real one than the gap without."], "caution": "Some of these results are doubtful; see the notes after them.", "structure": {"cell": {"a": 10.184, "b": 10.399, "c": 6.887}, "sites": [["Ag", "8c", 0.099, 0.117, 0], ["Pb", "4a", 0, 0, 0.484], ["Ge", "4b", 0.25, 0.2986, 0.4461], ["S", "4b", 0.25, 0.1172, 0.6148], ["S", "4b", 0.25, 0.4599, 0.6574], ["S", "8c", 0.0692, 0.3025, 0.2628]], "relaxed_in": "r²SCAN", "starting_structure": "a calculated one from the Materials Project"}, "values": {"conductivity_W_per_m_K": null}, "ground_state": {"method": "r²SCAN", "program": "dft", "energy_above_hull_meV_per_atom": 0, "magnetic_order": "none"}, "notes_on_the_results": {"notes": ["The conductivity isn't settled, since the fitted force constants give imaginary phonons, among them a long sound wave of 3i cm⁻¹ at q = (1/12, 0, 0) (in the Brillouin zone of Ama2), with 58% of its kinetic energy on Ag, 23% on Pb and 14% on S, which may be the fit's error or a real instability.", "With the imaginary modes simply left out, phono3py gives 0.31 W/(m K) at 600 K, as a mean over directions, with principal values from 0.28 to 0.37. That is by relaxation times and tunnelling, and without four-phonon scattering. It may be far off, and counts as no value. In our test in DFT, five real crystals with modes of up to 110i cm⁻¹ came out at 0.3 to 1.9 times their measured conductivities.", "In its harmonic spectrum, by frozen waves, a mode at Γ or on the zone's boundary is too soft, beside the calculation's noise, to be sure of its frequency or that it's real."]}, "run_times": {"this_property": ["Drawing of randomly displaced supercells: 2 s on 4 vCPUs (AMD EPYC).", "r²SCAN single point, 35 runs: from 17 s (48 atoms, 6 k-points) to 6.5 min (80 atoms, 6 k-points) on 4 vCPUs, summing to 43 min.", "r²SCAN single point, 55 runs: from 9 s (48 atoms, 2×2×2 k-mesh) to 65 s (80 atoms, 6 k-points) on 16 vCPUs, summing to 17 min.", "r²SCAN DFPT permittivity and Born charges with their ground state (16 atoms, 48 k-points, further k-points of its own for the field's response): 2.0 min on 4 vCPUs (Intel Xeon 6975P-C).", "phono3py, harmonic phonons, after a fit of force constants to given forces (16 atoms, 450 q-points): 1.7 min on 16 vCPUs (Intel Xeon).", "phono3py, phonon Boltzmann transport by relaxation times with three-phonon scattering, after a fit of force constants to given forces (16 atoms, 450 q-points): 3.5 min on 16 vCPUs (Intel Xeon).", "Together these used 8.9 vCPU-hours."]}}